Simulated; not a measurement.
{"formula": "NiIn(BO3)2", "space_group": "P-1", "property": "refractive index and optical absorption", "method": {"name": "r²SCAN+U by independent particles, moved to HSE06's gap, without excitons, local fields, phonons or spin–orbit coupling", "program": "dft", "known_error": "We have no test on magnets, and in our tests on 54 other crystals with direct gaps over 1.2 eV, it missed the refractive index measured below the gap by 3% on average."}, "notes": ["Spin–orbit coupling, which is left out, may change the gap and this spectrum.", "HSE06 can hold up moments and open a false gap in a compound that is really a metal, as many with one d electron or a mixed valence are.", "The onsets share the error of HSE06's gap. In our tests on 44 magnetic insulators of 3d metals, HSE06 missed the measured gap, mostly an edge of absorption, by 0.7 eV on average, and was usually too wide.", "The remaining notes are on the crystal's structure and ground state.", "In our tests on oxides, the gap in r²SCAN with a U missed measured ones by 0.5 eV on average, and was about as often too wide as too narrow.", "r²SCAN+U can choose the wrong magnetic order, or give one to a crystal that really has none.", "With a U, an order of the d orbitals can distort a crystal far more than it really does."], "caution": "Some of these results are doubtful; see the notes after them.", "values": {"refractive_index_at_long_wavelengths": 2.22, "electronic_permittivity": 4.91, "refractive_index_at_589_nm": 2.67, "refractive_index_at_589_nm_by_polarisation": {"at 57° from c": 2.02, "at 34° from c": 2.8, "at 27° from a": 3.06}, "birefringence_at_long_wavelengths": 0.611, "birefringence_at_589_nm": 1.041, "abbe_number": null, "onset_of_direct_absorption_at_1_per_μm_eV": 2.13, "onset_above_band_gap_eV": 0.08, "onset_of_direct_absorption_at_10_per_μm_eV": 2.39, "direct_absorption_at_589_nm_per_μm": 0.44, "efficiency_of_an_ideal_solar_cell_0.5_μm_thick_by_direct_absorption_percent": 18.8}, "structure": {"cell": {"a": 4.61, "b": 4.672, "c": 5.579, "alpha": 90.05, "beta": 113.81, "gamma": 118.19}, "sites": [["Ni", "1a", 0, 0, 0], ["In", "1g", 0, 0.5, 0.5], ["B", "2i", 0.4955, 0.7519, 0.2261], ["O", "2i", 0.2046, 0.966, 0.7706], ["O", "2i", 0.2102, 0.7757, 0.2311], ["O", "2i", 0.4862, 0.4578, 0.2432]], "relaxed_in": "r²SCAN+U (U = 2.4 eV on Ni)", "starting_structure": "a calculated one from the Alexandria database"}, "ground_state": {"method": "r²SCAN+U", "program": "dft", "energy_above_hull_meV_per_atom": 58, "magnetic_order": "antiferromagnetic"}, "notes_on_the_results": {"notes": ["Every transition is moved up by 1.45 eV, which makes the least direct gap 2.10 eV, as in HSE06. The band gap in HSE06 is 2.05 eV, and without phonons nothing is absorbed between the two.", "The transition across r²SCAN+U's least direct gap is forbidden or nearly so: its Kane energy 2|p|²/m is under 0.01 eV. No transition at that point up to 3.0 eV higher has a mean Kane energy of 1 eV.", "Some polarisation reaches 1 per μm at 2.10 eV, and at 2.26 eV all of them do, a spread of 0.15 eV. The first polarisation lies at 51° from b and the last at 25° from a, 85° apart.", "Up to 9 eV, the mean ε₂, smoothed, has peaks of 7.0 at 2.8 eV and 2.4 at 5.3 eV.", "Light of 589 nm lies above the direct gap, so the index there is the real part of a complex one, which we haven't tested and which can change fast with the wavelength. The mean index rises by 0.3778 from 656 to 486 nm, for an Abbe number of 4.4, which doesn't count, since the crystal absorbs at or near those wavelengths.", "Sunlight (AM1.5G) offers 13.5 mA/cm² above the band gap of 2.05 eV, of which a film 500 nm thick on a mirror, with no reflection at its front, absorbs 11.7 by direct transitions. With only the radiative loss of a perfect absorber with that gap, a film's efficiency would be 18.8%. That is as uncertain as the absorption near the edge.", "The shift exceeds the gap that it corrects, so the strength of the absorption near the edge is uncertain. Where that absorption is strong, the index is uncertain too, even at long wavelengths. In a magnet one shift for all transitions is crude, and those within an ion's own shell, which colour many such crystals, are missing.", "The remaining notes are on the crystal's structure and ground state.", "The crystal's relaxation began in space group R-3 with 10 atoms in the primitive cell, and didn't keep that symmetry."]}, "run_times": {"this_property": ["HSE06 single point with band energies (20 atoms, 48 k-points, bands at 2 k-points, spin-polarised): 57 s on 16 vCPUs (AMD EPYC).", "r²SCAN+U single point with independent-particle optics, 2 runs (20 atoms, 256 k-points, spin-polarised): 54 s (1 k-point for the optics, 35 empty bands) and 23 min (58 empty bands) on 16 vCPUs (AMD EPYC).", "Together these used 6.6 vCPU-hours."]}}